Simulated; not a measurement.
{"molecule": "GeBr4", "what": "The cross section and rate for the ionisation of germanium tetrabromide by electrons, with its polarisability, in the gas", "formula": "Br4Ge", "about": "Each species is calculated as one molecule in vacuum, in its lowest form found. Molecules are chosen to fill series, and some have never been made.", "series": ["The ions of MBr4, in the gas", "The ions of GeBr3X, in the gas", "The ions of GeX4, in the gas", "The ions of GeH₄₋ₙBrₙ, in the gas", "The ions of GeMe₄₋ₙBrₙ, in the gas", "The ions of GeF₄₋ₙBrₙ, in the gas", "The ions of GeCl₄₋ₙBrₙ, in the gas", "The ions of GeBrₙ, in the gas", "The ions of GeBr₄₋ₙIₙ, in the gas"], "method": {"structure": "The lowest form found of the neutral, a singlet, from starts that the learned potential OrbMol-v2 proposed. It was relaxed in ωB97X-D3(BJ), in PySCF.", "cross_section": "The binary-encounter-Bethe (BEB) model of Kim and Rudd (Phys. Rev. A 50, 3954), a formula with no fitted constant, on the binding and kinetic energies of Hartree–Fock orbitals from PySCF 2.15.1. Those are in def2-TZVP. The level with the largest share (88%) of the orbital that ωB97X-D3(BJ)'s ion lacks is moved to ωB97M-V's vertical ionisation energy, as is any that lies above that, and the others keep Hartree–Fock's energies, which are often too deep. The rates depend strongly on those levels, so they're rougher than the peak. It's the total over all the ions that a collision gives, but leaves out excitation followed by autoionisation. Orbitals of like energies are listed together. Atoms beyond Ne have that basis uncontracted, and SBKJC core potentials, after Huo and Kim (Chem. Phys. Lett. 319, 576). Ionisation from those cores is left out.", "on_G₀W₀'s_levels": "The same sum, on ωB97X-D3(BJ)'s orbitals in that basis, with their binding energies from PySCF's G₀W₀ (density-fitted, by analytic continuation), and with no level moved. Each estimates a band of the photoelectron spectrum, without spin–orbit coupling, though beyond about 20 eV a real band often breaks up into satellites. Levels that DFT puts deeper than 40 eV only keep DFT's energies, and are marked so. A level's make-up is Löwdin's, in the free atoms' orbitals.", "dipole_and_polarisability": "ωB97M-V without its VV10 term, in PySCF, with all electrons in x2c-TZVPPall and diffuse functions. The polarisability is the electronic part alone, from the dipole in small static fields."}, "checks_against_measurements": ["On 13 measured peak cross sections of main-group molecules (etchants, CO2 and halides of Si, Ga, Ge and Sn), BEB on Hartree–Fock's levels is off by a mean of 1.54 Å² (20.6%), and it misses the limits that were set beforehand (20% in values, 50% in their differences, and 85% of those with the right sign). Its mean signed error is -9.8%, and its largest is 3.71 Å². Its differences between related molecules are 38% off, and 10 of the 11 that are clearly not zero have the right sign. On those 13, BEB on G₀W₀'s levels is off by 22.7%, and misses the limits too. On 7 more (alcohols, oxides of nitrogen and C2H2), which are too few to judge, the two are off by 12.5% and 20.6%, or 16.1% and 19.5% with a rough value for SiMe4.", "The rates, and the cross sections away from the peak, aren't checked.", "On 240 measured photoelectron bands up to 20 eV, of 50 small closed-shell molecules with no metal (matched in order), G₀W₀ is off by a mean of 0.24 eV (1.6%) and at most 1.0 eV, which passes the limit of 3% that was set beforehand. On 58 measured first bands of closed shells, many with heavy atoms, G₀W₀ is off by a mean of 0.15 eV (1.3%) and at most 0.5 eV, which passes the limit of 3% that was set beforehand. Radicals' aren't checked.", "On 16 measured polarisabilities (of hydrides, halides, three metallocenes and OsO4), ωB97M-V is off by a mean of 0.31 Å³ (3.6%), which passes the limit of 6% that was set beforehand, as do its trends. It had no case like this one, so this counts as unchecked."], "vertical_ionisation_energy_eV": {"ωB97M-V": 10.89, "PBE0-D3(BJ)": 10.4, "r²SCAN-D4": 10.09, "B2GP-PLYP-D3(BJ)": 10.76, "CCSD(T)": 10.87}, "Hartree–Fock_orbitals_[binding_eV,kinetic_eV,electrons]": [[11.7, 19.3, 6, "moved to the ionisation energy"], [12.1, 18.7, 6], [12.6, 17.0, 4], [14.6, 16.0, 6], [19.3, 14.0, 2], [28.6, 13.4, 6], [30.0, 10.7, 2]], "BEB_cross_section_Å²": {"12 eV": 0.468, "15 eV": 3.23, "20 eV": 8.09, "30 eV": 13.8, "50 eV": 17.7, "70 eV": 18.0, "100 eV": 16.8, "200 eV": 12.6, "500 eV": 7.01, "1000 eV": 4.16}, "its_peak": {"eV": 62, "Å²": 18.1}, "BEB_rate_coefficient_for_Maxwellian_electrons_m³_per_s": {"kT = 2 eV": {"value": 4.4e-16, "with_the_methods'_highest_and_lowest_ionisation_energies": [4.4e-16, 6.1e-16]}, "kT = 3 eV": {"value": 4e-15, "with_the_methods'_highest_and_lowest_ionisation_energies": [4e-15, 5e-15]}, "kT = 5 eV": {"value": 2.8e-14, "with_the_methods'_highest_and_lowest_ionisation_energies": [2.8e-14, 3.1e-14]}, "kT = 10 eV": {"value": 1.4e-13, "with_the_methods'_highest_and_lowest_ionisation_energies": [1.4e-13, 1.5e-13]}}, "on_G₀W₀'s_levels": {"G₀W₀_levels_[binding_eV,kinetic_eV,electrons,make-up]": [[11.0, 19.5, 6, "100% Br 4p"], [11.5, 18.8, 6, "99% Br 4p"], [11.9, 17.1, 4, "99% Br 4p"], [13.7, 16.1, 6, "71% Br 4p, 22% Ge 4p"], [17.9, 14.2, 2, "43% Br 4p, 33% Ge 4s"], [24.6, 13.6, 6, "87% Br 4s"], [25.7, 10.7, 2, "74% Br 4s, 22% Ge 4s"]], "BEB_cross_section_Å²": {"12 eV": 0.631, "15 eV": 3.99, "20 eV": 9.2, "30 eV": 15.4, "50 eV": 19.4, "70 eV": 19.6, "100 eV": 18.2, "200 eV": 13.5, "500 eV": 7.48, "1000 eV": 4.43}, "its_peak": {"eV": 60, "Å²": 19.7}, "BEB_rate_coefficient_for_Maxwellian_electrons_m³_per_s": {"kT = 2 eV": 5.3e-16, "kT = 3 eV": 4.8e-15, "kT = 5 eV": 3.2e-14, "kT = 10 eV": 1.6e-13}, "agreement": "Its first level, at 11.00 eV, is within 1% of ωB97M-V's vertical ionisation energy without its spin–orbit shift. Its peak is 9% above that on Hartree–Fock's levels, and its rate at kT = 3 eV is 18% above theirs."}, "in_ωB97M-V": {"dipole_moment_D": 0.0, "mean_polarisability_Å³": 17.3}, "atoms_in_ωB97X-D3(BJ)_Å": "Ge 0.000 0.000 0.000; Br 1.649 -1.240 -0.930; Br 0.692 2.146 0.194; Br -0.499 -0.823 2.048; Br -1.843 -0.083 -1.311", "run_times": ["ωB97X-D3(BJ) relaxations of a neutral species, with its vibrations, and its single points in four functionals and with spin–orbit coupling, and its ions at that structure, its Hartree–Fock orbitals and its dipole in small fields, in PySCF (5 atoms): 1,079 s on 8 vCPUs (AMD EPYC).", "ωB97X-D3(BJ) single points of a neutral and its cation, with the neutral's Hartree–Fock orbitals and G0W0 levels, in PySCF (5 atoms): 291 s on 4 vCPUs (Intel Xeon)."]}